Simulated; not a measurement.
{"formula": "CdMoTeO6", "space_group": "P-42_1m", "property": "relaxed structure and ground state", "method": {"name": "LAK", "program": "VASP 6.6.1", "in_general": "The crystal is relaxed with density functional theory in VASP, a plane-wave PAW code, using LAK, a meta-GGA functional, with spin. DFT starts from a learned potential's guess (PET-MAD or PET-OMat) where that lies near the starting structure, and from the starting structure too where the guess goes far. A few collinear magnetic orders are tried wherever a moment survives, and the relaxation keeps the starting symmetry unless such an order lowers it. All this is at 0 K, for perfectly ordered crystals, without zero-point energy, spin–orbit coupling, a Hubbard U or long-range dispersion forces. VASP gives the energies, forces and stresses, and our own optimiser moves the atoms and the cell, with the stress corrected for the finite cutoff."}, "values": {"volume_Å3_per_atom": 14.52, "density_g_per_cm3": 5.49, "formation_energy_eV_per_atom": -1.757, "band_gap_eV": 3.61, "least_direct_gap_eV": 3.68, "magnetic_order": "none"}, "structure": {"cell": {"a": 5.324, "c": 9.22}, "sites": [["Cd", "2a", 0, 0, 0], ["Mo", "2c", 0, 0.5, 0.3159], ["Te", "2c", 0, 0.5, 0.7424], ["O", "4e", 0.1808, 0.6808, 0.4287], ["O", "4e", 0.2838, 0.7838, 0.7858], ["O", "4e", 0.3099, 0.8099, 0.1237]], "relaxed_in": "LAK", "starting_structure": "a measured one from the Crystallography Open Database", "before_relaxation": {"space_group": "P-42_1m", "cell": {"a": 5.286, "c": 9.066}, "sites": [["Cd", "2a", 0, 0, 0], ["Mo", "2c", 0, 0.5, 0.314], ["Te", "2c", 0, 0.5, 0.7424], ["O", "4e", 0.1803, 0.6803, 0.4299], ["O", "4e", 0.2821, 0.7821, 0.7872], ["O", "4e", 0.309, 0.809, 0.1231]]}}, "measured": ["Measured at an unlisted temperature: a = 5.286 Å and c = 9.066 Å (Zhao et al., Journal of Materials Chemistry C, 2013; COD 7233205). The relaxed volume is 3.2% larger. In the measured cell, the relaxed fractional coordinates put every atom within 0.02 Å of its measured place."], "notes_on_the_results": {"notes": ["Relaxed CdMoTeO₆: space group P-42_1m, 18 atoms in the primitive cell, 14.52 Å³ per atom, 5.49 g/cm³", "Neighbours: Cd has 8 O (4 at 2.25 and 4 at 2.74 Å). Mo has 4 O (2 at 1.71 and 2 at 1.88 Å) [MoO₄ tetrahedron, angles 105 to 120°]. Te has 4 O (2 at 1.89 and 2 at 2.17 Å, the nearest two 98° apart). O1 has 1 Mo at 1.71 Å. O2 has 1 Mo at 1.88 Å, 1 Te at 2.17 Å (Mo–O–Te 139°) and 2 Cd at 2.74 Å. O3 has 1 Te at 1.89 Å and 2 Cd at 2.25 Å. The shortest Cd–Cd distance is 3.76 Å and Cd–Mo 3.95 Å.", "The strongest bonds, judged by their lengths, form layers, and the shortest contact between those is O–O at 3.06 Å.", "Formation energy: −1.757 eV per atom, from hcp Cd (space group P6_3/mmc), bcc Mo (space group Im-3m), trigonal Te (space group P3_121) and O₂ molecules.", "Magnetism: no moments survive from a start with parallel spins.", "Band gap (LAK): 3.61 eV, indirect, from a point near k = (0.44, 0.4, 0.5) to a point near k = (0.45, 0, 0.48). The least direct gap is 3.68 eV, at a point near k = (0.44, 0, 0.5). Here k is in the reciprocal axes of the conventional cell."]}, "run_times": {"this_calculation": ["VASP, LAK single point (18 atoms, 18 k-points, spin-polarised, light settings): 4.4 min on 4 vCPUs (AMD EPYC).", "The learned potential PET-OMat, finite-difference Hessian to precondition DFT's relaxation, 2 runs (18 atoms): 7 to 11 s each on 4 vCPUs (AMD EPYC).", "VASP, LAK relaxation (18 atoms, 18 k-points, 5 steps): 10 min on 4 vCPUs (AMD EPYC).", "VASP, LAK relaxation (18 atoms, 72 k-points, 5 steps): 6.3 min on 16 vCPUs (AMD EPYC).", "VASP, LAK single point with band energies (18 atoms, 36 k-points, bands at 105 k-points): 22 min on 4 vCPUs (AMD EPYC).", "Together these used 4.1 vCPU-hours."]}}